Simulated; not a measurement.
{"formula": "CrNb2O6", "space_group": "C2/c", "property": "Bader charges", "method": {"name": "r²SCAN+U (U = 1 eV on Cr), with Bader's analysis of the density", "program": "our DFT code", "known_error": "In our tests on over 100 crystals, our DFT code's and VASP's mean charges of an element differed by 0.01 e in the median, and by about 0.3 e at most, in perchlorates, where our DFT code's match a calculation with all the electrons."}, "notes": ["Sites are numbered by element in the order of the structure's list, and are given only where an element's atoms differ by 0.05 e or more.", "A Bader charge is not an oxidation state: in a salt it's usually smaller, and in an alloy it also counts how the atoms share the space.", "Our own script averages the atoms' charges, and gives any maximum of the density on a bond between two like atoms of a non-metal or metalloid to those atoms.", "The remaining notes are on the crystal's structure and ground state.", "In our tests on oxides, the gap in r²SCAN with a U missed measured ones by 0.5 eV on average, and was about as often too wide as too narrow.", "r²SCAN+U can choose the wrong magnetic order, or give one to a crystal that really has none."], "caution": "The crystal's structure or ground state is in some doubt; see the notes after the results.", "structure": {"cell": {"a": 17.575, "b": 4.744, "c": 5.741, "beta": 99.62}, "sites": [["Cr", "4e", 0, 0.004, 0.25], ["Nb", "8f", 0.1712, 0.249, 0.6391], ["O", "8f", 0.0776, 0.0493, 0.5381], ["O", "8f", 0.1403, 0.4801, 0.8587], ["O", "8f", 0.2231, 0.0411, 0.3514]], "relaxed_in": "r²SCAN+U (U = 1 eV on Cr)", "starting_structure": "a calculated one from the Open Quantum Materials Database"}, "values": {"mean_charges_e": {"Cr": 1.48, "Nb": 2.88, "O": -1.21}, "charges_of_unlike_sites_e": {"O1": -1.24, "O2": -1.12, "O3": -1.25}, "mean_basin_volumes_Å3": {"Cr": 15.4, "Nb": 9.2, "O": 14.0}}, "ground_state": {"method": "r²SCAN+U", "program": "our DFT code", "energy_above_hull_meV_per_atom": 50, "magnetic_order": "antiferromagnetic"}, "notes_on_the_results": {"notes": ["The remaining notes are on the crystal's structure and ground state.", "Another structure of this formula, one built by analogy with a form of CrTa₂O₆, in space group P4_2/mnm, lies 46 meV per atom below the crystal."]}, "run_times": {"this_property": ["Our DFT code, r²SCAN+U single point with Bader charges (36 atoms, 96 k-points, spin-polarised): 84 s on 16 vCPUs (AMD EPYC)."]}}